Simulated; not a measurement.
{"formula": "Hf4InC3", "space_group": "P6_3/mmc", "property": "electric field gradients and quadrupole couplings", "method": {"name": "r²SCAN", "program": "dft", "known_error": "In our tests on 74 crystals, 83 quadrupole couplings of various elements lay typically 10% from the measured ones, and within 25% four times in five, though small ones can be far off."}, "notes": ["The gradients are for atoms at rest. Vzz is the tensor's principal value of largest size. A coupling is the size of eQVzz/h, for the isotope's tabulated quadrupole moment Q (Stone, IAEA, INDC(NDS)-0833, 2021). A site's number counts its element's sites in the structure's order.", "Spin–orbit coupling is left out, which can move the gradients at and beside Hf and In. In our tests it moved some heavy elements' by next to nothing, and Bi's in Bi₂Se₃ by over half."], "structure": {"cell": {"a": 3.31, "c": 25.389}, "sites": [["Hf", "4e", 0, 0, 0.152], ["Hf", "4f", "1/3", "2/3", 0.0505], ["In", "2c", "1/3", "2/3", 0.25], ["C", "2a", 0, 0, 0], ["C", "4f", "1/3", "2/3", 0.6076]], "relaxed_in": "r²SCAN", "starting_structure": "a guess, made by putting other elements into another crystal's structure, and relaxing or resizing it with learned potentials"}, "values": {"sites": {"Hf1": {"Vzz_1e21_V_per_m2": 14.9, "asymmetry": 0.0, "isotope": "177Hf", "quadrupole_coupling_size_MHz": 1215, "highest_NQR_line_MHz": 260}, "Hf2": {"Vzz_1e21_V_per_m2": 0.24, "asymmetry": 0.0, "isotope": "177Hf", "quadrupole_coupling_size_MHz": 19.9, "highest_NQR_line_MHz": 4.26}, "In": {"Vzz_1e21_V_per_m2": -24.4, "asymmetry": 0.0, "Vzz_axis": "along c", "isotope": "115In", "quadrupole_coupling_size_MHz": 455, "highest_NQR_line_MHz": 75.8}, "C1": {"Vzz_1e21_V_per_m2": 0.61, "asymmetry": 0.0}, "C2": {"Vzz_1e21_V_per_m2": 0.55, "asymmetry": 0.0}}}, "ground_state": {"method": "r²SCAN", "program": "dft", "energy_above_hull_meV_per_atom": 0, "magnetic_order": "none"}, "notes_on_the_results": {"notes": ["By Löwdin's projections, In's p orbital along the axis of Vzz holds 1.05 electrons, and the two across it 0.64 each on average. These counts move charge from anions to cations, so they compare only between sites with like neighbours, and to about 0.03 electron. In our tests such counts followed large changes of a gradient, but not always those of about 10%.", "At Hf1, Hf2, C1 and C2, a coarser mesh of k-points may change the gradient by up to a quarter, or by 0.04 × 10²¹ V/m² where it is small."]}, "run_times": {"this_property": ["r²SCAN single point with electric field gradients (16 atoms, 1,083 k-points): 23 s on 16 vCPUs (Intel Xeon).", "r²SCAN single point with electric field gradients (16 atoms, 450 k-points): 68 s on 4 vCPUs (Intel Xeon).", "r²SCAN single point (16 atoms, 450 k-points): 1.8 min on 4 vCPUs (Intel Xeon).", "Together these used 18 vCPU-minutes."]}}